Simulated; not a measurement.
{"formula": "BaLa2CoO5", "space_group": "Immm", "property": "magnetic ordering temperature, exchange couplings and magnons", "method": {"name": "r²SCAN linear response, with a classical Monte Carlo", "program": "The DFT code and UppASD 6.0.2", "known_error": "On insulators it came within a fifth of the measured ordering temperature for 10 of 16 in our first test, but within a quarter for only 3 of 11 in a second, where it gave 0.5 to 5 times the measured one."}, "notes": ["The spins are turned slightly, with all the electrons free to relax, and the energy is mapped on E = −Σ J e·e over pairs of unit vectors, so a positive J favours parallel spins.", "The magnons are from linear spin-wave theory without anisotropy.", "The response is on a k-mesh of 64 points, with 192 empty bands and a smearing of 0.05 eV.", "The response leaves out the U with which the crystal was relaxed.", "The Curie–Weiss temperature is much rougher than an ordering temperature, and can have the wrong sign where couplings compete.", "A coupling's neighbours are the number of such pairs that an atom of its first site has, on average.", "With the same couplings, quantum spins S would have mean-field and Curie–Weiss temperatures (S + 1)/S times as large as these classical ones.", "The remaining notes are on the crystal's structure and ground state.", "In our tests on oxides, the gap in r²SCAN with a U missed measured ones by 0.5 eV on average, and was about as often too wide as too narrow.", "r²SCAN+U can choose the wrong magnetic order, or give one to a crystal that really has none."], "caution": "Some of these results are doubtful; see the notes after them.", "structure": {"cell": {"a": 3.866, "b": 6.063, "c": 11.983}, "sites": [["Ba", "2a", 0, 0, 0], ["La", "4j", 0.5, 0, 0.2974], ["Co", "2c", 0.5, 0.5, 0], ["O", "2d", 0.5, 0, 0.5], ["O", "8l", 0, 0.2436, 0.3568]], "relaxed_in": "r²SCAN+U (U = 2.3 eV on Co)", "starting_structure": "a calculated one from the Open Quantum Materials Database"}, "values": {"neel_temperature_K": null, "mean_field_temperature_K": 271, "curie_weiss_temperature_K": -266, "model_keeps_the_order": true, "magnon_bandwidth_meV": 49, "fastest_magnon_speed_km_per_s": 29, "slowest_magnon_speed_km_per_s": 0.78, "mean_spins_with_what_they_induce_μB": {"Co": 2.92}, "chief_couplings": [{"pair": "Co–Co", "distance_Å": 3.87, "neighbours": 2, "spins": "opposed", "J_meV": -34.5}, {"pair": "Co–Co", "distance_Å": 6.99, "neighbours": 8, "spins": "half opposed", "J_meV": -0.08}, {"pair": "Co–Co", "distance_Å": 7.73, "neighbours": 2, "spins": "parallel", "J_meV": 0.6}]}, "ground_state": {"method": "r²SCAN+U", "program": "dft", "energy_above_hull_meV_per_atom": 18, "magnetic_order": "antiferromagnetic"}, "notes_on_the_results": {"notes": ["In this calculation it is an insulator.", "All of one atom's couplings add up to: Co +70.2 meV. In such a sum each counts as positive where it favours this order. The model fades them out between 7 and 14 Å, and each sum is of the faded ones, though the chief couplings are given whole. In the model, parallel spins lie 69 meV per spin above this order, with the structure held.", "This order isn't quite stable in the model, but cooling it in UppASD finds nothing that is lower by a thousandth of its energy.", "In a classical Monte Carlo (UppASD) it orders at 18 K, against 271 K in mean field. Its couplings of over a twentieth of the strongest join the spins only into chains. The Monte Carlo's figure then rests on what little holds the order together, and on the shape of the sample that was simulated, so it isn't given as a value. Whether and where the real crystal orders would also depend on quantum fluctuations and on the anisotropy, which is left out.", "The remaining notes are on the crystal's structure and ground state.", "The crystal lies 18 meV per atom above another structure of this formula, one from our own calculations in space group I4/mcm."]}, "run_times": {"this_property": ["r²SCAN single point (18 atoms, 63 k-points, spin-polarised, light settings): 27 s on 16 vCPUs (Intel Xeon).", "r²SCAN single point with exchange couplings (18 atoms, 64 k-points, spin-polarised): 4.8 min on 16 vCPUs (Intel Xeon).", "UppASD, classical Heisenberg Monte Carlo temperature scan with the model's ground state and spin waves (2 spins and 84 couplings per cell, supercells of some thousands of spins): 27 s on 16 vCPUs (AMD EPYC).", "Together these used 92 vCPU-minutes."]}}